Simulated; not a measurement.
{"formula": "SnBiAs2", "space_group": "R3m", "property": "relaxed structure and formation energy", "method": {"name": "r²SCAN+rVV10", "program": "dft"}, "notes": ["A learned potential took the relaxation's first steps, and DFT finished it. No distortion of lower symmetry was looked for, except any that an order of spins or orbitals brings, so the crystal may be unstable against one.", "The values with spin–orbit coupling rest on a further run, with no atom moved. All the others leave it out. In our tests on four compounds of Pb, formation energies lay 0.12 eV per atom below measured enthalpies on average without the coupling, and 0.03 below with it.", "The hull is built from a list of measured and predicted phases of these elements, in the same method. Most of those were relaxed by a learned potential and then loosely by DFT, which in a few left the potential's cell as it was.", "Without spin–orbit coupling, which lowers free atoms of Tl, Pb, Bi and Po, the cohesive energy is too high.", "The states at the Fermi level are averaged over about 0.1 eV.", "A label such as As1 counts that element's sites, in the structure's order.", "Our list of phases has no other structure of this formula, so none was compared."], "structure": {"cell": {"a": 4.009, "c": 23.02}, "sites": [["Sn", "3a", 0, 0, 0], ["Bi", "3a", 0, 0, 0.167], ["As", "3a", 0, 0, 0.5693], ["As", "3a", 0, 0, 0.7288]], "relaxed_in": "r²SCAN+rVV10", "before_relaxation": {"source": "a calculated one from the Alexandria database", "space_group": "R3m", "cell": {"a": 4.069, "c": 23.087}, "sites": [["Sn", "3a", 0, 0, 0], ["Bi", "3a", 0, 0, 0.1668], ["As", "3a", 0, 0, 0.5701], ["As", "3a", 0, 0, 0.7299]]}}, "values": {"formation_energy_eV_per_atom": 0.047, "energy_above_hull_meV_per_atom": 117, "cohesive_energy_eV_per_atom": 2.99, "band_gap_eV": 0.0, "states_at_fermi_level_per_eV_per_atom": 0.51, "unenhanced_sommerfeld_coefficient_mJ_per_K2_per_mol_of_atoms": 1.2, "density_g_per_cm3": 7.43, "volume_Å3_per_atom": 26.7, "magnetic_order": "none", "formation_energy_with_spin_orbit_eV_per_atom": 0.073, "band_gap_with_spin_orbit_eV": 0.0, "states_at_fermi_level_with_spin_orbit_per_eV_per_atom": 0.46, "dimensions_of_bonding": 3, "is_polar": true, "nearest_neighbours_Å": {"Sn–As": 2.72, "Bi–As": 2.81}, "neighbours": {"Sn": "6 As (3 at 2.72 and 3 at 3.22 Å)", "Bi": "6 As (3 at 2.81 and 3 at 3.34 Å)", "As1": "3 Bi at 2.81 Å and 3 Sn at 3.22 Å", "As2": "3 Sn at 2.72 Å and 3 Bi at 3.34 Å"}, "shortest_distances_of_other_pairs_Å": {"Sn–Bi": 3.84}, "lowest_mixture_of_other_formulas": [{"formula": "BiAs", "space_group": "R3m", "share_of_atoms": 0.5, "formation_energy_eV_per_atom": -0.046, "structure_is_by_analogy": true}, {"formula": "SnAs", "space_group": "I4mm", "share_of_atoms": 0.5, "formation_energy_eV_per_atom": -0.094, "structure_is_by_analogy": true}], "energy_above_that_mixture_meV_per_atom": 117}, "notes_on_the_results": {"notes": ["Through its 6 As, Sn shares a face with 1 Bi, edges with 6 Sn and 3 Bi, and corners with 9 Bi. Through its 6 As, Bi shares a face with 1 Sn, edges with 3 Sn and 6 Bi, and corners with 9 Sn.", "The strongest bonds, judged by their lengths, form layers, but the longer bonds between those, of which the shortest is Bi–As at 3.34 Å, add up to enough for the network to count as three-dimensional. They wouldn't if all were about 0.1 Å longer, so calling it three-dimensional says little about how firmly the layers hold.", "The formation energy is relative to grey Sn, rhombohedral Bi and grey As.", "No moments survive from a start with parallel spins."], "on_the_method": {"known_error": "On compounds with a large volume per atom in our tests, it missed measured formation enthalpies by 0.06 eV per atom and volumes by 1.7% on average. Its competing phases and elements may have used any of our builds. Put on one zero, their energies agreed within 0.13 meV per atom in nine of ten, but about one magnetic run in fifty ended in another state."}}, "run_times": {"relaxation_and_ground_state": ["The learned potential PET-MAD, first guess at the structure, which DFT may not use (4 atoms): 10 s on 4 vCPUs (Intel Xeon).", "r²SCAN+rVV10 single point, 3 runs (4 atoms): from 9 s (392 k-points, spin-polarised, light settings) to 12 s (100 k-points, spin-polarised) on 4 vCPUs (Intel Xeon), summing to 31 s.", "r²SCAN+rVV10 relaxation (4 atoms, 392 k-points, 8 steps): 28 s on 4 vCPUs (Intel Xeon).", "r²SCAN+rVV10 relaxation (4 atoms, 2,646 k-points, 7 steps): 24 s on 16 vCPUs (Intel Xeon).", "r²SCAN+rVV10 single point with band energies (4 atoms, 400 k-points, bands at 213 k-points): 30 s on 4 vCPUs (Intel Xeon).", "r²SCAN+rVV10 single point with density of states (4 atoms, 1,372 k-points): 29 s on 4 vCPUs (Intel Xeon).", "r²SCAN+rVV10+SOC single point with density of states (4 atoms, 1,372 k-points): 28 s on 16 vCPUs (Intel Xeon).", "Together these used 22 vCPU-minutes."]}}